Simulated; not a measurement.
{"formula": "CuZnTi(PO4)3", "space_group": "R3c", "property": "vacancy", "of": {"defect": "Ti vacancy", "ends_as": "Zn on Ti's site, 4.9 Å from a vacancy of Zn", "charge": 0}, "method": {"name": "r²SCAN supercell, relaxed in a fixed cell", "program": "dft", "known_error": "In 25 pure metals the vacancy's energy was 0.3 eV from the measured one on average and up to 1.1 eV off, and five vacancies other than O's in compounds with a gap were 0.2 to 1.1 eV too low; no alloy or metallic compound was checked, and of magnetic compounds only two oxides, whose O vacancies were 0.3 and 0.9 eV too high."}, "notes": ["It is in an antiferromagnetic supercell of 72 atoms that repeats every 8.5 Å.", "In the compound the chemical potential of Ti is at most its element's, and wherever it is lower, the vacancy costs less by as much.", "Only the neutral defect was calculated, though in a crystal with a gap a charged one may cost less.", "The remaining notes are on the crystal's structure and ground state.", "r²SCAN can choose the wrong magnetic order, or give one to a crystal that really has none."], "caution": "Some of these results are doubtful; see the notes after them.", "structure": {"cell": {"a": 8.504, "c": 20.391}, "sites": [["Cu", "6a", 0, 0, 0.0017], ["Zn", "6a", 0, 0, 0.142], ["Ti", "6a", 0, 0, 0.2876], ["P", "18b", 0.0408, 0.3722, 0.0624], ["O", "18b", 0.0179, 0.1811, 0.0683], ["O", "18b", 0.1336, 0.4684, 0.1248], ["O", "18b", 0.1477, 0.4754, 0.001], ["O", "18b", 0.1692, 0.4827, 0.3866]], "relaxed_in": "r²SCAN", "starting_structure": "a calculated one from the Materials Project"}, "values": {"formation_energy_with_its_atom_put_in_its_element_eV": 15.48, "the_same_with_no_atom_moved_eV": 17.67, "element_as": "ω-Ti (space group P6/mmm, lower in r²SCAN than its usual form)", "change_of_net_moment_muB": null}, "ground_state": {"method": "r²SCAN", "program": "dft", "energy_above_hull_meV_per_atom": 62, "magnetic_order": "antiferromagnetic"}, "notes_on_the_results": {"notes": ["Relaxing moves the nearest atoms: 6 O by 0.09 Å outwards on average. One Zn atom moves into the empty site and leaves its own, so the defect is an antisite, 4.9 Å from a vacancy of Zn. The distances that shorten by 0.4 Å or more, to under 3.6 Å, are 1 O–Zn from 6.39 to 1.94 Å, 1 O–Zn from 3.68 to 1.95 Å, 1 O–Zn from 5.15 to 1.99 Å, 1 O–Zn from 6.55 to 2.12 Å, 1 O–Zn from 4.21 to 2.12 Å, 1 O–Zn from 5.31 to 2.13 Å and 7 more, which may include new bonds.", "The vacancy puts spin on anions, and its direction against the crystal's spins wasn't searched, so its moment is unsure. The crystal's gap in r²SCAN is 1.10 eV, and the vacancy leaves 4.0 empty states in it, about 0.8 eV above the valence band, and 4.0 empty states about 0.2 eV above the valence band.", "Many real oxides, nitrides and halides trap a hole on one or two anions beside a cation's vacancy, and a functional without exact exchange tends to spread it. So such a vacancy's empty levels may lie much deeper in the gap, and nothing here shows that it is a shallow acceptor.", "A learned potential (PET-OMat) gave DFT its first guess. It also pushed the atoms around this vacancy to look for other minima, and the lowest that it reached in that way led DFT to a higher form. Eight further starting structures for DFT had a new bond or two between the vacancy's anions, or one anion moved into the empty site. Those gave no clearly lower form. The potential also relaxed nearby atoms of other elements into the empty site. Only its lowest result was a further starting structure for DFT, with one Zn moved in from 4.9 Å away, though the nearest Zn lies at 3.0 Å. That led to the lowest form. No run began with a new bond between the anions around the site that the Zn left, which might lower the form with the moved Zn. A form with the site still empty could persist behind a barrier, which wasn't calculated. Such a search can miss a still lower form. Also relaxed: the same site from a starting structure with an anion in the empty site, 0.41 eV higher (its largest move is O's 1.34 Å and its shortest new contact is O–O at 1.47 Å); the same site from a pushed guess, 0.57 eV higher (its largest move is O's 1.84 Å, its shortest new contact is O–O at 1.40 Å and its highest filled level lies about 0.6 eV above the valence band); the same site from a starting structure with bonded anions, 0.60 eV higher (its largest move is O's 1.61 Å and its shortest new contact is O–O at 1.48 Å); the same site from a starting structure with an anion in the empty site, 1.03 eV higher; the same site from a starting structure with bonded anions, 1.15 eV higher; the same site from its first guess, 1.19 eV higher; the same site from a starting structure with bonded anions, 1.40 eV higher; the same site from a starting structure with bonded anions, 1.46 eV higher. Part of that comparison is only on the relaxation's coarser k-points.", "The remaining notes are on the crystal's structure and ground state.", "Without a U, the gap in r²SCAN of a compound with moments on an open d shell can be several times too narrow."]}, "run_times": {"this_property": ["The learned potential PET-OMat, relaxations of a supercell with a vacancy (71 atoms, 1 defect position): 2.0 min on 16 vCPUs (AMD EPYC).", "r²SCAN relaxation in a fixed cell, 10 runs (71 atoms, 16 k-points, spin-polarised): from 1.8 min (9 steps) to 12 min (18 steps) on 16 vCPUs, summing to 49 min.", "r²SCAN single point, 8 runs (spin-polarised): from 13 s (36 atoms, 32 k-points) to 2.8 min (71 atoms, 16 k-points) on 16 vCPUs, summing to 10 min.", "r²SCAN relaxation in a fixed cell, 2 runs (16 k-points, spin-polarised): 6.9 min (72 atoms, 9 steps) and 8.3 min (71 atoms, 11 steps) on 16 vCPUs (Intel Xeon).", "r²SCAN single point, 2 runs (71 atoms, 16 k-points, spin-polarised): 6.3 to 12 min each on 4 vCPUs (Intel Xeon).", "r²SCAN single point (71 atoms, 25 k-points, spin-polarised): 3.9 min on 16 vCPUs (Intel Xeon).", "Together these used 23 vCPU-hours.", "Its runs, timed or not, include those on the perfect crystal, but not any shared ones behind its element's energy.", "Besides those, the learned potential PET-OMat, relaxations with an atom of another element moved into the empty site: 14 min on 16 vCPUs (AMD EPYC), for 64 vacancies at once."]}}